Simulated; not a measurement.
{"formula": "Li2ThTe3", "space_group": "C2/m", "property": "effective masses", "method": {"name": "r²SCAN+rVV10 without spin–orbit coupling or phonons, as the bare bands' conductivity masses, averaged over each edge's carriers at 300 K", "program": "The DFT code and BoltzTraP2 26.3.1", "known_error": "We have no test on the bands of thorium, whose masses depend strongly on the functional."}, "notes": ["A carrier's mass is the harmonic mean over directions.", "The distance to the next band is the least at one k-point, among the states within 0.1 eV of the edge.", "In reality an actinide's 5f bands are much changed by spin–orbit coupling and by correlation, which are left out, so the figures for any edge that is made of them are only a rough guide.", "Coordinates of k are in the reciprocal axes of the conventional cell.", "The remaining notes are on the crystal's structure and ground state.", "The gap in r²SCAN+rVV10 is typically 20 to 30% too narrow, by our tests.", "With spin–orbit coupling a gap in r²SCAN+rVV10 is usually too narrow, so it needn't be nearer the real one than the gap without."], "structure": {"cell": {"a": 7.617, "b": 13.203, "c": 7.439, "beta": 109.97}, "sites": [["Li", "2a", 0, 0, 0], ["Li", "2d", 0, 0.5, 0.5], ["Li", "4g", 0, 0.3274, 0], ["Th", "4h", 0, 0.1661, 0.5], ["Te", "4i", 0.2534, 0, 0.7603], ["Te", "8j", 0.2507, 0.3341, 0.7562]], "relaxed_in": "r²SCAN+rVV10", "starting_structure": "a calculated one, made by putting other elements into a structure from the Materials Project or the Crystallography Open Database and relaxing it with the learned potential PET-OMat"}, "values": {"electron_mass_mₑ": 0.59, "electron_masses_by_direction_mₑ": {"at 2° from [101]": 0.43, "along b": 0.49, "at 3° from [10−1]": 1.3}, "electron_density_of_states_mass_mₑ": 0.81, "effective_density_of_conduction_states_at_300_K_per_cm3": 1.8e+19, "conduction_bottom_at": "zone-boundary point k = (0, 1, 0)", "distance_to_the_next_conduction_band_eV": 0.36, "hole_mass_mₑ": 0.87, "hole_masses_by_direction_mₑ": {"at 15° from the normal to the ab plane": 0.5, "at 15° from a": 1.3, "along b": 1.4}, "hole_density_of_states_mass_mₑ": 1.9, "effective_density_of_valence_states_at_300_K_per_cm3": 6.4e+19, "valence_top_at": "zone-boundary point k = (0, 1, 0)", "distance_to_the_next_valence_band_eV": 0.08}, "ground_state": {"method": "r²SCAN+rVV10", "program": "dft", "energy_above_hull_meV_per_atom": 12, "magnetic_order": "none"}, "run_times": {"this_property": ["r²SCAN+rVV10 single point with band energies, 6 runs (12 atoms, 3×3×3 k-mesh): from 4 s (bands at 46 k-points) to 21 s (bands at 259 k-points) on 16 vCPUs, summing to 77 s.", "BoltzTraP2, band interpolation and Boltzmann transport (12 atoms, 8 bands, 613 irreducible k-points): 30 s on 4 vCPUs (AMD EPYC).", "Together these used 23 vCPU-minutes."]}}